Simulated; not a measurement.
{"formula": "BaAuCmSe3", "space_group": "Cmcm", "property": "Mössbauer parameters", "of": {"nucleus": "197Au"}, "method": {"name": "r²SCAN+rVV10", "program": "dft", "known_error": "Those of linear gold(I) were 11 to 38% too small, and those of square-planar gold(III) up to 1.9 mm/s off, most of all where the measured one is near zero. These runs use the DFT code's usual PAW data, as the ground state did."}, "notes": ["The hyperfine field rests on the calculated magnetic order, leaves out its orbital and dipolar parts, which can be as large, and isn't given as a value. It has hardly been tested at this nucleus, and may be several times off.", "Spin–orbit coupling is left out, which can move the gradients at and beside Au and Cm. In our tests it moved some heavy elements' by next to nothing, and Bi's in Bi₂Se₃ by over half.", "The gradients are those of the magnetic state, whose order, uneven filling of the orbitals or slight distortion can give a site a gradient or an asymmetry that the structure's symmetry forbids.", "Where the asymmetry is near 1, the signs and Vzz's axis say little.", "The remaining notes are on the crystal's structure and ground state.", "Nearly all the compounds of Cm from which the hull is built are copies of like elements' compounds, so a missing competing phase is likelier than usual.", "The gap in r²SCAN+rVV10 is typically 20 to 30% too narrow, by our tests.", "r²SCAN+rVV10 can choose the wrong magnetic order, or give one to a crystal that really has none."], "values": {"sites": {"Au": {"isomer_shift_mm_per_s": null, "quadrupole_splitting_mm_per_s": -1.05, "Vzz_1e21_V_per_m2": -8.85, "asymmetry": 0.86, "Vzz_axis": "along c", "contact_hyperfine_field_T": null}}}, "structure": {"cell": {"a": 4.255, "b": 14.132, "c": 10.777}, "sites": [["Ba", "4c", 0, 0.2486, 0.25], ["Au", "4c", 0, 0.5353, 0.25], ["Cm", "4a", 0, 0, 0], ["Se", "4c", 0, 0.9203, 0.25], ["Se", "8f", 0, 0.3597, 0.5525]], "relaxed_in": "r²SCAN+rVV10", "starting_structure": "a guess, made by putting other elements into another crystal's structure, with its cell estimated from like compounds, by learned potentials and a fit to DFT's volumes"}, "ground_state": {"method": "r²SCAN+rVV10", "program": "dft", "energy_above_hull_meV_per_atom": 0, "magnetic_order": "antiferromagnetic"}, "notes_on_the_results": {"notes": ["The parameters are for atoms at rest. Velocities are for the γ ray of 77.3 keV. The splitting has the sign of eQVzz, for the ground level's tabulated quadrupole moment Q of +547 mb (Stone, IAEA, INDC(NDS)-0833, 2021).", "At Au the isomer shift comes out as −1.10 mm/s.", "At Au the calculation gives a contact hyperfine field of zero.", "By Löwdin's projections in the DFT code, Au's d orbitals hold 9.72 electrons, and dxy + dx²−y² − (dxz + dyz)/2 − dz² is +0.02, with z along the axis of Vzz. These counts move charge from anions to cations, so they compare only between sites with like neighbours, and to about 0.03 electron. A positive imbalance makes Vzz more positive, but uneven p orbitals, which aren't counted, often outweigh it.", "The isomer shift is against a source in Pt, from the density at the nucleus by a straight line that is fitted to the measured shifts of 12 sites. It misses those by nearly a fifth of their range, so the shift isn't given as a value."]}, "run_times": {"this_property": ["r²SCAN+rVV10 single point with electric field gradients (24 atoms, 72 k-points, spin-polarised): 4.5 min on 16 vCPUs (Intel Xeon).", "r²SCAN+rVV10 single point (24 atoms, 72 k-points, spin-polarised): 2.8 min on 16 vCPUs (Intel Xeon).", "Together these used 2.0 vCPU-hours."]}}